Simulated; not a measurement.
{"molecule": "SiCl2(NEtMe)", "what": "The cross section and rate for the ionisation of dichloro(ethylmethylamido)silicon by electrons, with its polarisability, in the gas", "formula": "C3H8Cl2NSi", "ligands": {"NEtMe": "ethylmethylamido"}, "about": "Each species is calculated as one molecule in vacuum, in its lowest form found. Molecules are chosen to fill series, and some have never been made.", "series": ["The ions of MCl2(NEtMe), in the gas", "The ions of Si(NEtMe)X2, in the gas", "The ions of SiCl2X, in the gas"], "method": {"structure": "The lowest form found of the neutral, a doublet, from starts that the learned potential OrbMol-v2 proposed. It was relaxed in ωB97X-D3(BJ), in PySCF.", "cross_section": "The binary-encounter-Bethe (BEB) model of Kim and Rudd (Phys. Rev. A 50, 3954), a formula with no fitted constant, on the binding and kinetic energies of Hartree–Fock orbitals from PySCF 2.15.1. Those are in def2-TZVP. The level with the largest share (94%) of the orbital that ωB97X-D3(BJ)'s ion lacks is moved to ωB97M-V's vertical ionisation energy, as is any that lies above that, and the others keep Hartree–Fock's energies, which are often too deep. The rates depend strongly on those levels, so they're rougher than the peak. It's the total over all the ions that a collision gives, but leaves out excitation followed by autoionisation. Orbitals of like energies are listed together. Atoms beyond Ne have that basis uncontracted, and SBKJC core potentials, after Huo and Kim (Chem. Phys. Lett. 319, 576). Ionisation from those cores is left out.", "on_G₀W₀'s_levels": "The same sum, on ωB97X-D3(BJ)'s orbitals in that basis, with their binding energies from PySCF's G₀W₀ (density-fitted, by analytic continuation), and with no level moved. Each estimates a band of the photoelectron spectrum, without spin–orbit coupling, though beyond about 20 eV a real band often breaks up into satellites. Levels that DFT puts deeper than 40 eV only keep DFT's energies, and are marked so. A level's make-up is Löwdin's, in the free atoms' orbitals. Each spin has levels of its own, which only roughly stand for the ion's multiplets.", "dipole_and_polarisability": "ωB97M-V without its VV10 term, in PySCF, with all electrons in x2c-TZVPPall and diffuse functions. The polarisability is the electronic part alone, from the dipole in small static fields."}, "checks_against_measurements": ["On 13 measured peak cross sections of main-group molecules (etchants, CO2 and halides of Si, Ga, Ge and Sn), BEB on Hartree–Fock's levels is off by a mean of 1.54 Å² (20.6%), and it misses the limits that were set beforehand (20% in values, 50% in their differences, and 85% of those with the right sign). Its mean signed error is -9.8%, and its largest is 3.71 Å². Its differences between related molecules are 38% off, and 10 of the 11 that are clearly not zero have the right sign. On those 13, BEB on G₀W₀'s levels is off by 22.7%, and misses the limits too. On 7 more (alcohols, oxides of nitrogen and C2H2), which are too few to judge, the two are off by 12.5% and 20.6%, or 16.1% and 19.5% with a rough value for SiMe4.", "The rates, and the cross sections away from the peak, aren't checked.", "On 240 measured photoelectron bands up to 20 eV, of 50 small closed-shell molecules with no metal (matched in order), G₀W₀ is off by a mean of 0.24 eV (1.6%) and at most 1.0 eV, which passes the limit of 3% that was set beforehand. On 58 measured first bands of closed shells, many with heavy atoms, G₀W₀ is off by a mean of 0.15 eV (1.3%) and at most 0.5 eV, which passes the limit of 3% that was set beforehand. Radicals' aren't checked.", "On 16 measured polarisabilities (of hydrides, halides, three metallocenes and OsO4), ωB97M-V is off by a mean of 0.31 Å³ (3.6%), which passes the limit of 6% that was set beforehand, as do its trends. It had no case like this one, so this counts as unchecked."], "vertical_ionisation_energy_eV": {"ωB97M-V": 7.63, "PBE0-D3(BJ)": 7.7, "r²SCAN-D4": 7.62, "B2GP-PLYP-D3(BJ)": 7.61, "CCSD(T)": 7.59}, "Hartree–Fock_orbitals_[binding_eV,kinetic_eV,electrons]": [[9.0, 28.5, 1, "moved to the ionisation energy"], [10.2, 39.2, 1], [11.1, 35.0, 1], [12.3, 25.0, 2], [12.7, 23.5, 2], [13.0, 26.6, 2], [13.4, 25.0, 2], [13.4, 28.8, 1], [14.0, 22.5, 1], [14.0, 32.2, 2], [14.4, 28.6, 3], [14.8, 25.2, 1], [15.3, 28.2, 3], [15.6, 29.8, 1], [16.7, 29.9, 2], [16.8, 22.1, 1], [17.3, 22.2, 1], [17.6, 28.5, 2], [19.0, 27.4, 1], [19.5, 26.4, 1], [22.6, 35.0, 2], [25.1, 36.7, 2], [27.7, 37.0, 2], [29.5, 14.9, 2], [30.2, 14.4, 2], [33.3, 44.9, 2], [306.2, 436.0, 6], [423.5, 601.8, 2]], "BEB_cross_section_Å²": {"8 eV": 0.0494, "10 eV": 0.327, "12 eV": 0.722, "15 eV": 2.24, "20 eV": 6.43, "30 eV": 12.6, "50 eV": 17.7, "70 eV": 18.8, "100 eV": 18.2, "200 eV": 14.3, "500 eV": 8.28, "1000 eV": 4.99}, "its_peak": {"eV": 73, "Å²": 18.8}, "BEB_rate_coefficient_for_Maxwellian_electrons_m³_per_s": {"kT = 2 eV": {"value": 5.1e-16, "with_the_methods'_highest_and_lowest_ionisation_energies": [5e-16, 5.2e-16]}, "kT = 3 eV": {"value": 3.7e-15, "with_the_methods'_highest_and_lowest_ionisation_energies": [3.6e-15, 3.7e-15]}, "kT = 5 eV": {"value": 2.4e-14, "with_the_methods'_highest_and_lowest_ionisation_energies": [2.3e-14, 2.4e-14]}, "kT = 10 eV": {"value": 1.3e-13, "with_the_methods'_highest_and_lowest_ionisation_energies": [1.3e-13, 1.3e-13]}}, "on_G₀W₀'s_levels": {"G₀W₀_levels_[binding_eV,kinetic_eV,electrons,make-up]": [[8.0, 28.6, 1, "26% Si 3p, 23% N 2p"], [9.4, 39.2, 1, "59% N 2p"], [10.0, 36.4, 1, "46% N 2p"], [11.6, 25.4, 2, "94% Cl 3p"], [11.9, 23.7, 2, "98% Cl 3p"], [12.2, 27.6, 2, "70% Cl 3p"], [12.6, 27.2, 1, "38% Cl 3p, 30% C 2p"], [12.7, 22.6, 1, "66% Cl 3p"], [12.7, 28.5, 1, "37% C 2p, 33% H 1s"], [13.0, 21.2, 1, "67% Cl 3p"], [13.2, 32.9, 2, "40% C 2p, 28% H 1s"], [13.6, 30.9, 2, "50% C 2p, 24% H 1s"], [13.7, 26.1, 2, "58% Cl 3p, 21% C 2p"], [14.5, 28.9, 4, "49% C 2p, 25% H 1s"], [15.5, 30.1, 2, "50% C 2p, 20% H 1s"], [15.9, 22.3, 2, "35% Cl 3p, 28% C 2p"], [16.3, 29.6, 2, "50% C 2p, 22% N 2p"], [17.7, 27.5, 2, "30% C 2p, 22% N 2p"], [20.3, 35.4, 2, "28% H 1s, 26% C 2s"], [22.3, 37.7, 2, "36% C 2s, 29% H 1s"], [24.4, 38.0, 2, "53% C 2s, 26% H 1s"], [25.0, 15.0, 2, "85% Cl 3s"], [25.5, 14.7, 2, "77% Cl 3s"], [28.4, 45.3, 2, "44% N 2s, 24% C 2s"], [280.3, 435.5, 6, "99% C 1s", "DFT's"], [392.5, 601.4, 2, "100% N 1s", "DFT's"]], "BEB_cross_section_Å²": {"10 eV": 0.282, "12 eV": 0.818, "15 eV": 3.05, "20 eV": 7.94, "30 eV": 14.8, "50 eV": 20.2, "70 eV": 21.1, "100 eV": 20.3, "200 eV": 15.7, "500 eV": 9.05, "1000 eV": 5.44}, "its_peak": {"eV": 70, "Å²": 21.1}, "BEB_rate_coefficient_for_Maxwellian_electrons_m³_per_s": {"kT = 2 eV": 5.8e-16, "kT = 3 eV": 4.4e-15, "kT = 5 eV": 2.9e-14, "kT = 10 eV": 1.5e-13}, "agreement": "Its first level, at 8.04 eV, is 5% above ωB97M-V's vertical ionisation energy. Its peak is 12% above that on Hartree–Fock's levels, and its rate at kT = 3 eV is 21% above theirs."}, "in_ωB97M-V": {"dipole_moment_D": 2.95, "mean_polarisability_Å³": 15.6}, "atoms_in_ωB97X-D3(BJ)_Å": "Si 0.000 0.000 0.000; Cl -0.371 0.563 -1.952; Cl 0.295 -2.046 0.054; C 3.564 -0.332 1.186; C 2.210 0.206 1.639; N 1.426 0.765 0.533; C 1.811 2.108 0.126; H 3.427 -1.140 0.452; H 4.179 0.455 0.722; H 4.126 -0.732 2.045; H 2.339 0.986 2.411; H 1.633 -0.605 2.110; H 1.157 2.466 -0.680; H 2.846 2.122 -0.253; H 1.742 2.815 0.972", "run_times": ["ωB97X-D3(BJ) relaxations of a neutral species, with its vibrations, and its single points in four functionals and with spin–orbit coupling, and its ions at that structure, its Hartree–Fock orbitals and its dipole in small fields, in PySCF (15 atoms): 1,269 s on 8 vCPUs (Intel Xeon).", "ωB97X-D3(BJ) single points of a neutral and its cation, with the neutral's Hartree–Fock orbitals and G0W0 levels, in PySCF (15 atoms): 121 s on 8 vCPUs (AMD EPYC)."]}